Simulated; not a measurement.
{"formula": "La2FeAl4Ge2", "space_group": "I4/mmm", "property": "a calculation that gave no result", "of": {"calculation": "the spins' linear response", "settings": {"transition": "Curie", "functional": "r2SCAN"}}, "method": {"name": "the spins' linear response, for the crystal as relaxed in r²SCAN", "program": "dft"}, "notes": ["The remaining notes are on the crystal's structure and ground state.", "r²SCAN puts the magnetic metals Cr, Fe and Co too low in energy beside many of their compounds, so one that has been made can seem unstable, most of all where that element is among its competing phases.", "r²SCAN can give a metal moments that are too large, or that the real one lacks, and can choose the wrong order."], "structure": {"cell": {"a": 4.253, "c": 20.381}, "sites": [["La", "4e", 0, 0, 0.1823], ["Fe", "2a", 0, 0, 0], ["Al", "8g", 0, 0.5, 0.0629], ["Ge", "4e", 0, 0, 0.3461]], "relaxed_in": "r²SCAN", "starting_structure": "a guess, made by putting other elements into a structure that a learned potential had relaxed, and scaling its cell"}, "ground_state": {"method": "r²SCAN", "program": "dft", "energy_above_hull_meV_per_atom": 65, "magnetic_order": "ferrimagnetic"}, "notes_on_the_results": {"notes": ["The calculation in r²SCAN gave no ordering temperature. The response couldn't be completed, as happens where a moment dies on the finer mesh or the state is unstable, so there are no values."]}, "run_times": {"this_calculation": ["r²SCAN single point (18 atoms, 48 k-points, spin-polarised, light settings): 30 s on 4 vCPUs (AMD EPYC).", "r²SCAN single point with exchange couplings, stopped by an error (18 atoms, 288 k-points, spin-polarised): 11 min on 16 vCPUs (AMD EPYC).", "Together these used 3.0 vCPU-hours."]}}